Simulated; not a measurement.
{"material": "amorphous Si₇₈N₁₀C₇H₅ at 2.348 g/cm³", "family": "covalent amorphous films", "design": {"base": "Si", "second": "H", "second_percent": 5, "third": "C", "third_percent": 7, "fourth": "N", "fourth_percent": 10, "packing": 97}, "nominal_atomic_percent": {"C": 7.0, "H": 5.0, "N": 10.0, "Si": 78.0}, "method": "One cell of this glass, which learned potentials quenched from the melt and DFT then relaxed. One cell's values scatter about the glass's. Springs hindered gas molecules from forming while it was hot, and where there is Si they also hinder any O from bonding to C or H. The density is an input. So fast a quench leaves far more dangling bonds than a real film has, and the composition may really crystallise or unmix. VASP then calculated the cells in r²SCAN+rVV10 at one k-point, without spin. A cell counts as relaxed if no force is over 0.15 eV/Å. A learned potential proposes how the ions follow a strain or a field, and directions in which it slides are pinned. That can leave one cell's modulus a fifth too high. The moduli are Voigt's averages, an upper bound. Neighbours are counted within 0.4 Å of the sum of their covalent radii but not across four-membered rings, and their means are over the atoms other than hydrogen. The mean bond length averages each kind of bond's median, and leaves out bonds to hydrogen. The formation energy is from the elements' crystals and molecules, whose runs had their own cutoff and k-meshes, with no correction. The electrons' responses are plain r²SCAN's. The spectrum is of independent electrons on a finer mesh, with the empty bands raised by HSE06's shift. The index is at 633 nm, from ε∞ in a finite field, with that spectrum's dispersion. A defect's absorption can pull a cell's index below √ε∞.", "check_against_measurements": {"summary": "Against measurements on deposited films, at their measured densities, this method's mean error, and its root-mean-square error in a change, were: Young's modulus 15% high and 31% (9 cases, and 4 with no value); index 31% high and 76% (10 cases, and 7 with no value); dielectric constant κ 4% low and 23% (13 cases, and 1 with no value). Over amorphous materials of all sorts, they were 1% high and 2% for 50 bond lengths, and 1% high and 13% for 53 coordination numbers. The index did no better than predicting no change. No formation energy or thermal conductivity was compared.", "properties": {"Young's modulus": {"bar": "missed, with an error in a change of 31%, against a bar of 22% and 143% for predicting no change", "least_change_taken_as_resolved": "37%"}, "dielectric constant κ": {"bar": "missed, with an error in a change of 23%, against a bar of 15% and 40% for predicting no change", "least_change_taken_as_resolved": "27%"}, "mean bond length": {"bar": "missed, with an error in a change of 2.7% among films, against a bar of 2% and 22% for predicting no change", "least_change_taken_as_resolved": "4%"}, "mean coordination number": {"bar": "missed, with an error in a change of 13% (15% among films), against a bar of 10% and 69% for predicting no change", "least_change_taken_as_resolved": "17%"}}, "failed": {"refractive index": "an error in a change of 76%, against a bar of 3.5% and 18% for predicting no change"}}, "atoms_in_the_cell": {"C": 7, "H": 5, "N": 11, "Si": 82}, "density_g_per_cm3": 2.348, "youngs_modulus_gpa": 124.626, "mean_coordination": 3.84, "mean_bond_length_angstrom": 2.21, "formation_energy_ev_per_atom": 0.062, "pressure_gpa": -1.449, "bulk_modulus_gpa": 78.437, "shear_modulus_gpa": 50.448, "hse06_gap_between_levels_at_gamma_ev": 0.183, "failures": ["It gave no response to a field. Its gap in r²SCAN is under 0.25 eV, which is too narrow for a finite field."], "structure_from_the_learned_potential": {"cubic_cell_side_angstrom": 12.166, "positions_angstrom": {"C": [[0.654, 2.741, 11.4], [0.601, 6.671, 8.052], [11.717, 6.067, 8.948], [2.416, 9.521, 3.714], [2.73, 8.636, 7.294], [1.526, 9.192, 6.973], [3.572, 4.018, 11.799]], "H": [[1.886, 9.841, 4.614], [1.455, 4.849, 1.027], [0.656, 6.083, 7.109], [3.431, 9.267, 4.04], [10.212, 8.074, 3.445]], "N": [[3.194, 1.113, 0.296], [11.976, 10.949, 9.924], [1.887, 0.734, 9.951], [10.094, 2.807, 11.611], [11.511, 3.487, 1.983], [0.52, 0.014, 0.214], [4.5, 1.842, 10.09], [11.452, 5.184, 11.905], [3.076, 5.576, 7.251], [3.392, 1.154, 7.517], [2.404, 3.357, 9.104]], "Si": [[9.963, 6.528, 8.466], [0.474, 0.025, 1.975], [10.395, 7.162, 6.19], [6.759, 11.956, 9.263], [3.149, 4.409, 3.471], [3.345, 11.871, 6.521], [11.115, 11.986, 7.26], [9.168, 11.404, 2.361], [5.63, 3.329, 7.159], [1.457, 11.301, 9.432], [6.86, 8.661, 4.145], [2.311, 4.027, 7.502], [7.017, 4.07, 10.061], [3.128, 10.349, 10.848], [5.093, 5.368, 4.417], [8.631, 1.837, 7.411], [10.581, 6.164, 0.854], [6.998, 10.654, 2.869], [2.784, 8.241, 11.694], [2.861, 2.269, 4.275], [6.352, 7.055, 7.788], [1.585, 7.95, 3.061], [11.554, 9.304, 9.47], [2.93, 4.906, 1.19], [11.208, 2.016, 10.449], [3.873, 6.955, 10.121], [1.267, 5.811, 4.037], [3.922, 0.231, 4.271], [9.503, 10.642, 6.223], [6.329, 0.323, 4.164], [11.356, 11.951, 11.211], [9.298, 8.716, 9.393], [11.614, 5.268, 5.356], [3.05, 1.715, 9.129], [10.946, 8.371, 0.522], [12.122, 8.324, 7.377], [4.252, 9.811, 7.251], [4.969, 10.387, 9.391], [9.322, 11.299, 0.019], [0.286, 5.775, 10.609], [7.799, 3.763, 6.484], [8.002, 10.219, 7.953], [0.129, 3.433, 6.655], [9.265, 1.313, 3.398], [1.251, 11.033, 6.976], [11.528, 1.994, 2.893], [11.492, 3.551, 0.253], [7.233, 12.15, 11.632], [8.45, 3.443, 11.84], [8.392, 5.376, 1.012], [5.773, 8.238, 9.786], [6.663, 8.51, 11.971], [3.271, 7.25, 1.595], [11.221, 10.881, 3.287], [7.124, 4.101, 4.24], [11.247, 4.994, 2.866], [7.933, 5.365, 8.23], [8.849, 5.349, 3.303], [8.427, 0.456, 5.502], [5.919, 10.64, 0.735], [6.671, 2.058, 0.512], [12.087, 11.99, 5.182], [8.942, 9.058, 11.673], [1.923, 3.994, 10.66], [4.347, 2.28, 11.795], [0.623, 2.005, 4.831], [11.58, 8.722, 2.691], [3.645, 2.518, 6.416], [3.649, 11.549, 0.615], [6.395, 9.029, 6.526], [8.94, 7.469, 4.33], [0.515, 8.036, 11.144], [1.614, 1.16, 11.652], [2.579, 11.169, 2.713], [5.019, 5.157, 11.185], [5.375, 7.139, 2.874], [4.786, 5.528, 6.825], [6.287, 6.4, 0.786], [5.98, 2.111, 9.153], [2.512, 6.941, 8.157], [7.112, 2.129, 2.887], [10.903, 2.07, 8.057]]}}, "structure_relaxed_by_dft": {"cubic_cell_side_angstrom": 12.166, "positions_angstrom": {"C": [[0.642, 2.735, 11.399], [0.613, 6.634, 8.063], [11.675, 6.033, 8.952], [2.43, 9.515, 3.73], [2.746, 8.632, 7.299], [1.531, 9.185, 6.962], [3.542, 4.03, 11.812]], "H": [[1.924, 9.839, 4.649], [1.443, 4.913, 1.114], [0.735, 6.013, 7.152], [3.462, 9.27, 4.029], [10.239, 8.098, 3.425]], "N": [[3.158, 1.106, 0.302], [11.959, 10.924, 9.954], [1.84, 0.734, 9.939], [10.087, 2.811, 11.605], [11.493, 3.482, 1.981], [0.502, 12.154, 0.221], [4.442, 1.836, 10.112], [11.471, 5.188, 11.936], [3.086, 5.569, 7.255], [3.362, 1.152, 7.501], [2.392, 3.354, 9.096]], "Si": [[9.935, 6.523, 8.47], [0.476, 0.013, 1.987], [10.391, 7.226, 6.219], [6.801, 12.021, 9.245], [3.193, 4.417, 3.489], [3.351, 11.863, 6.501], [11.074, 12.001, 7.16], [9.195, 11.384, 2.364], [5.647, 3.326, 7.188], [1.418, 11.297, 9.434], [6.862, 8.67, 4.117], [2.305, 4.021, 7.49], [6.984, 4.076, 10.06], [3.139, 10.34, 10.77], [5.129, 5.396, 4.447], [8.617, 1.754, 7.461], [10.579, 6.174, 0.86], [7.009, 10.663, 2.854], [2.778, 8.255, 11.671], [2.902, 2.28, 4.27], [6.346, 7.051, 7.814], [1.615, 7.93, 3.066], [11.511, 9.294, 9.473], [2.929, 4.929, 1.208], [11.201, 2.005, 10.437], [3.9, 6.981, 10.111], [1.276, 5.805, 4.113], [3.948, 0.233, 4.25], [9.471, 10.571, 6.188], [6.346, 0.323, 4.179], [11.337, 11.947, 11.22], [9.255, 8.711, 9.38], [11.611, 5.31, 5.422], [3.015, 1.707, 9.117], [10.922, 8.377, 0.468], [12.153, 8.302, 7.412], [4.263, 9.81, 7.224], [5.001, 10.431, 9.35], [9.299, 11.315, 0.023], [0.252, 5.757, 10.595], [7.813, 3.695, 6.5], [7.994, 10.216, 7.943], [0.122, 3.441, 6.659], [9.281, 1.296, 3.398], [1.261, 11.025, 6.986], [11.528, 1.981, 2.89], [11.488, 3.543, 0.247], [7.218, 0.012, 11.623], [8.45, 3.453, 11.828], [8.4, 5.387, 1.019], [5.797, 8.281, 9.778], [6.643, 8.51, 11.977], [3.295, 7.267, 1.579], [11.24, 10.855, 3.334], [7.157, 4.103, 4.274], [11.259, 4.996, 2.869], [7.932, 5.341, 8.204], [8.865, 5.381, 3.318], [8.447, 0.431, 5.507], [5.908, 10.649, 0.718], [6.644, 2.088, 0.518], [12.152, 12.06, 5.173], [8.906, 9.074, 11.654], [1.901, 3.994, 10.651], [4.312, 2.28, 11.808], [0.663, 2.071, 4.803], [11.632, 8.737, 2.613], [3.67, 2.531, 6.413], [3.614, 11.529, 0.576], [6.399, 9.008, 6.515], [8.964, 7.519, 4.339], [0.501, 8.014, 11.116], [1.578, 1.153, 11.651], [2.584, 11.165, 2.712], [5.002, 5.163, 11.184], [5.394, 7.141, 2.866], [4.801, 5.51, 6.86], [6.289, 6.384, 0.778], [5.926, 2.105, 9.198], [2.519, 6.94, 8.169], [7.127, 2.139, 2.893], [10.91, 2.035, 8.031]]}}, "run_times": ["melt and quenches on learned NEPs in LAMMPS, and an anneal on PET-MAD-S 1.6, 6 runs (101 to 108 atoms): 2,296 to 3,888 s each on 4 vCPUs (AMD EPYC, Intel Xeon).", "r²SCAN+rVV10 relaxation in VASP, 6 runs (101 to 108 atoms): 366 to 932 s each on 16 vCPUs (AMD EPYC, Intel Xeon).", "r²SCAN response to a field in VASP, with no result, 2 runs: 47 to 77 s each on 16 vCPUs (AMD EPYC, Intel Xeon).", "r²SCAN+rVV10 elastic constants in VASP, 6 runs (101 to 108 atoms): 689 to 1,655 s each on 16 vCPUs (AMD EPYC, Intel Xeon).", "HSE06 levels in VASP, 4 runs (104 to 108 atoms): 97 to 140 s each on 16 vCPUs (AMD EPYC).", "r²SCAN optical spectrum in VASP, 4 runs (104 to 108 atoms): 480 to 832 s each on 16 vCPUs (AMD EPYC, Intel Xeon).", "r²SCAN response to a field in VASP, 2 runs (105 to 108 atoms): 2,545 to 2,547 s each on 16 vCPUs (AMD EPYC).", "r²SCAN+rVV10 force constants in VASP, 2 runs (105 to 108 atoms): 626 to 728 s each on 16 vCPUs (AMD EPYC)."]}